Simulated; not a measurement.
{"formula": "Ga2S3", "space_group": "P6_1", "property": "vacancy", "of": {"defect": "S vacancy", "site": ["S", "6a", 0.0138, 0.6744, 0.7113], "charge": 0}, "method": {"name": "r²SCAN supercell, relaxed in a fixed cell", "program": "dft", "known_error": "In 25 pure metals the vacancy's energy was 0.3 eV from the measured one on average and up to 1.1 eV off, and five vacancies other than O's in compounds with a gap were 0.2 to 1.1 eV too low; no alloy or metallic compound was checked, and of magnetic compounds only two oxides, whose O vacancies were 0.3 and 0.9 eV too high."}, "notes": ["It is in a supercell of 90 atoms that repeats every 11.2 Å.", "In the compound the chemical potential of S is at most its element's, and wherever it is lower, the vacancy costs less by as much.", "Only the neutral defect was calculated, though in a crystal with a gap a charged one may cost less.", "An element's sites are numbered in the order in which the structure lists them.", "The remaining notes are on the crystal's structure and ground state.", "The gap in r²SCAN is typically 20 to 30% too narrow, by our tests."], "values": {"formation_energy_with_its_atom_put_in_its_element_eV": 1.65, "the_same_with_no_atom_moved_eV": 2.71, "element_as": "orthorhombic S₈ (space group Fddd)", "change_of_net_moment_muB": 0.0}, "structure": {"cell": {"a": 6.477, "c": 18.14}, "sites": [["Ga", "6a", 0.0055, 0.3316, 0], ["Ga", "6a", 0.0183, 0.364, 0.6636], ["S", "6a", 0.0014, 0.3457, 0.872], ["S", "6a", 0.0149, 0.3337, 0.5363], ["S", "6a", 0.0138, 0.6744, 0.7113]], "relaxed_in": "r²SCAN", "starting_structure": "a calculated one from the Materials Cloud three-dimensional crystals database, as copied in the data set Massive Atomic Diversity"}, "ground_state": {"method": "r²SCAN", "program": "dft", "energy_above_hull_meV_per_atom": 0, "magnetic_order": "none"}, "notes_on_the_results": {"notes": ["Of the sites that DFT relaxed, the cheapest is S3.", "Relaxing moves the nearest atoms: 2 Ga by 0.37 Å inwards on average. The only distance that shortens by 0.4 Å or more, to under 3.6 Å, is Ga–Ga, from 3.54 to 2.57 Å.", "The crystal's gap in r²SCAN is 2.31 eV, and the vacancy leaves no level deep in it, and no free electrons or holes. Its filled levels lie in the valence band or near it, so any electrons that it frees lie that low, which doesn't rule out a deep donor.", "A learned potential (PET-OMat) gave DFT its first guesses, and found no other low minimum by pushing the atoms around this vacancy. From the undistorted crystal, DFT reached the same energy. Also relaxed: S1, 0.79 eV higher (its largest move is Ga's 1.09 Å and its shortest new contact is Ga–S at 2.40 Å). A further site was relaxed only with that potential, which puts S2 higher, though it can misrank them."]}, "run_times": {"this_property": ["The learned potential PET-OMat, relaxations of a supercell with a vacancy (89 atoms, 3 defect positions): 52 s on 16 vCPUs (Intel Xeon).", "r²SCAN relaxation in a fixed cell, 5 runs (4 k-points): from 39 s (89 atoms, 4 steps) to 71 s (89 atoms, 13 steps) on 16 vCPUs (AMD EPYC), summing to 4.2 min.", "r²SCAN single point, 11 runs (89 atoms): from 24 s (4 k-points) to 92 s (18 k-points) on 16 vCPUs (AMD EPYC), summing to 8.8 min.", "r²SCAN single point, 2 runs (30 atoms): 18 s (12 k-points) and 43 s (54 k-points) on 4 vCPUs (AMD EPYC).", "Together these used 3.8 vCPU-hours.", "Its runs, timed or not, include those on the perfect crystal, but not any shared ones behind its element's energy."]}}